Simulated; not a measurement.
{"formula": "TbHo3S6", "space_group": "P2_1/m", "property": "point defect", "of": {"defect": "S vacancy", "site": ["S", "2e", 0.1122, 0.25, 0.9626]}, "method": {"name": "HSE06 supercell at one k-point, with the atoms held where r²SCAN left them after a search in PBEsol, and corrected for its size", "program": "VASP 6.6.1, with our DFT code for the band gap and the permittivities, and pydefect 0.10.1 for the correction", "known_error": "Seven anion vacancies' levels were 0.5 eV from measured ones on average."}, "notes": ["A shallow level's depth isn't the hybrid's own, since the model takes its mass and permittivity from the study in r²SCAN.", "The remaining notes are on the crystal's structure and ground state.", "Tb and Ho are calculated as trivalent, with their 4f electrons held in the core, so those moments and levels are left out. Their PAW files are pslibrary's, regenerated with an added f projector that was set by agreement with VASP.", "The gap in r²SCAN is typically 20 to 30% too narrow, by our tests."], "caution": "Some of these results are doubtful; see the notes after them.", "values": {"host_band_gap_eV": 1.9, "stable_charges": [2, 1, 0], "further_charges_may_be_stable": true, "transition_levels": [{"charges": "+2/+1", "above_valence_band_eV": 1.75, "below_conduction_band_eV": 0.15, "kind": "shallow donor"}, {"charges": "+1/0", "above_valence_band_eV": 1.86, "below_conduction_band_eV": 0.04, "kind": "shallow donor"}]}, "structure": {"cell": {"a": 10.966, "b": 3.925, "c": 11.233, "beta": 108.77}, "sites": [["Tb", "2e", 0.0452, 0.25, 0.1913], ["Ho", "2e", 0.1611, 0.25, 0.5843], ["Ho", "2e", 0.4343, 0.25, 0.3317], ["Ho", "2e", 0.682, 0.25, 0.0032], ["S", "2e", 0.1122, 0.25, 0.9626], ["S", "2e", 0.3973, 0.25, 0.5623], ["S", "2e", 0.4774, 0.25, 0.1127], ["S", "2e", 0.7433, 0.25, 0.7757], ["S", "2e", 0.8077, 0.25, 0.2509], ["S", "2e", 0.9184, 0.25, 0.5975]], "relaxed_in": "r²SCAN", "starting_structure": "a calculated one from the Alexandria database"}, "ground_state": {"method": "r²SCAN", "program": "our DFT code", "energy_above_hull_meV_per_atom": 3, "magnetic_order_without_4f_moments": "none"}, "notes_on_the_results": {"notes": ["Charges from +2 to 0 were calculated, in a supercell of 60 atoms whose images lie 11.0 Å apart. There, at one mean-value k-point, away from Γ, VASP relaxed seven defect structures with PBEsol, and then, with r²SCAN, the best at each charge that the defect held. A relaxation stops, often at its first step in the second functional, once it is predicted to gain under 4 meV more in the first or 8 meV in the second, and that gain is counted. One that runs out of steps may have up to 50 meV left. The size correction (after Kumagai and Oba) uses a static permittivity of 14.6 to 17.7 by axis. Of three sites it is on the one that is lowest at a charge of +2, by 0.10 and 0.75 eV in PBEsol. Its other charges were started only there, and on another site its levels may differ. Of the six sites that S has, only three were calculated.", "VASP then ran HSE06 on two of the defect's structures and on the perfect cell, with the atoms held. Those are the states that were stable in r²SCAN or might become so, and the hybrid hasn't tested any other charge. The valence-band top is the perfect cell's highest level, moved by r²SCAN's step from its k-point to the true top, and the gap of 1.9 eV is HSE06's by our DFT code. The 4f electrons of Tb and Ho are held in the core, so any band edge, level or trapping that they would bring is left out.", "As the Fermi level rises through the gap, the defect's charge goes from +2 to +1, then 0. (+2/+1) is shallow: no deeper state of its electron was found, and a hydrogen-like model with a calculated band mass of 0.72 free-electron masses binds it by roughly 0.15 eV. (+1/0) is shallow: no deeper state of its electron was found, and a hydrogen-like model with a calculated band mass of 0.72 free-electron masses binds it by roughly 0.038 eV. No negative state was found to be stable in the gap.", "Counting from the valence-band top, the study from r²SCAN's energies, in the same gap, has (+2/+1) shallow, about 0.15 eV from the conduction-band bottom by a hydrogen-like model; (+1/0) shallow, about 0.038 eV from the conduction-band bottom by a hydrogen-like model.", "At a charge of +2, its 3 nearest Tb (at first 2.81 to 2.89 Å away) move about 0.25 Å outwards, its 2 nearest Ho (at first 2.92 Å away) move about 0.25 Å outwards, and its 2 nearest S (at first 3.43 Å away) move about 0.2 Å inwards.", "In HSE06 some of the charge is in a band at a charge of +1, so that state is left out.", "No run was made at a negative charge, since the search stops where PBEsol shows no level of the defect's own for more electrons, so such a state isn't ruled out.", "These further numbers aren't settled. A state at a charge of +1 isn't counted, since some of the charge is in a band. If it is counted, then by HSE06's own states, at +2 and +1, (+2/+1) lies 0.10 eV below the conduction-band bottom. The energy of so spread an electron depends on the cell. At its one k-point, the perfect crystal's lowest empty level lies 0.32 eV above the conduction-band bottom, and the electron gains up to 0.10 eV by exchange with itself."]}, "run_times": {"this_property": ["Our DFT code, r²SCAN single point (20 atoms, 24 k-points): 16 s on 4 vCPUs (Intel Xeon).", "Our DFT code, HSE06 single point (20 atoms, 48 k-points): 2.0 min on 32 vCPUs (Intel Xeon).", "Our DFT code, r²SCAN single point with band energies (20 atoms, 48 k-points, bands at 4 k-points): 31 s on 4 vCPUs (Intel Xeon).", "Our DFT code, r²SCAN DFPT Γ-point phonons, permittivity and Born charges with their ground state (20 atoms, 48 k-points, 336-point k-mesh for the field's response in a reduced basis): 26 min on 16 vCPUs (Intel Xeon).", "pydefect, finite-size charge corrections, 8 runs: 2 to 3 s each on 4 vCPUs (AMD EPYC), summing to 17 s.", "Its runs, timed or not, include those on the perfect crystal, and the semilocal search for the defect's structures."]}}